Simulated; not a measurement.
{"formula": "Ba2In2Sn7", "space_group": "C2/m", "property": "Mössbauer parameters", "of": {"nucleus": "119Sn"}, "method": {"name": "r²SCAN", "program": "dft", "known_error": "In our tests its isomer shifts missed 27 measured ones by 0.12 mm/s on average, and its splittings were typically a quarter off, and too large for tin(II)."}, "notes": ["The parameters are for atoms at rest. Velocities are for the γ ray of 23.87 keV. The splitting has the sign of eQVzz, for the excited level's tabulated quadrupole moment Q of −132 mb (Stone, IAEA, INDC(NDS)-0833, 2021). A site's number counts its element's sites in the structure's order.", "The isomer shift is against CaSnO₃ or SnO₂, from the density at the nucleus by a straight line that is fitted to the measured shifts of 27 sites. How well it ranks similar crystals hasn't been tested.", "Spin–orbit coupling is left out, which can move the gradients at and beside In and Sn. In our tests it moved some heavy elements' by next to nothing, and Bi's in Bi₂Se₃ by over half.", "Where the asymmetry is near 1, the signs and Vzz's axis say little.", "The remaining notes are on the crystal's structure and ground state.", "r²SCAN puts grey tin, the reference for Sn, about 0.1 eV per atom too far below white tin, the metal (against the real difference in Mehl et al., arXiv:2010.07168). So a metal's formation energy can be about 0.1 eV too high for each Sn atom, as our fit to measured intermetallics also finds, with a wide scatter. That changes its energy above the hull only where elemental Sn is a competing phase."], "structure": {"cell": {"a": 10.454, "b": 11.128, "c": 6.414, "beta": 105.94}, "sites": [["Ba", "4i", 0.2094, 0, 0.131], ["In", "4g", 0, 0.2744, 0], ["Sn", "2c", 0, 0, 0.5], ["Sn", "4i", 0.4421, 0, 0.6962], ["Sn", "8j", 0.2225, 0.1786, 0.6664]], "relaxed_in": "r²SCAN", "starting_structure": "a calculated one from the Alexandria database"}, "values": {"sites": {"Sn1": {"isomer_shift_mm_per_s": 2.27, "quadrupole_splitting_mm_per_s": 1.79, "Vzz_1e21_V_per_m2": -21.5, "asymmetry": 0.01, "Vzz_axis": "at 78° to its shortest bond (to Sn)"}, "Sn2": {"isomer_shift_mm_per_s": 2.31, "quadrupole_splitting_mm_per_s": -1.33, "Vzz_1e21_V_per_m2": 14.4, "asymmetry": 0.83, "Vzz_axis": "towards a neighbouring Sn"}, "Sn3": {"isomer_shift_mm_per_s": 2.46, "quadrupole_splitting_mm_per_s": -0.99, "Vzz_1e21_V_per_m2": 11.2, "asymmetry": 0.68, "Vzz_axis": "at 89° to its shortest bond (to Sn)"}}, "mean_isomer_shift_mm_per_s": 2.39}, "ground_state": {"method": "r²SCAN", "program": "dft", "energy_above_hull_meV_per_atom": 128, "magnetic_order": "none"}, "notes_on_the_results": {"notes": ["By Löwdin's projections, Sn1's valence shell holds 1.46 s and 2.69 p electrons, of which the p orbital along the axis of Vzz holds 1.10 electrons, and the two across it 0.80 each on average; Sn2's valence shell holds 1.44 s and 2.59 p electrons, of which the p orbital along the axis of Vzz holds 0.77 electrons, and the two across it 0.91 each on average; Sn3's valence shell holds 1.48 s and 2.50 p electrons, of which the p orbital along the axis of Vzz holds 0.75 electrons, and the two across it 0.88 each on average. These counts move charge from anions to cations, so they compare only between sites with like neighbours, and to about 0.03 electron. In our tests such counts followed large changes of a gradient, but not always those of about 10%. In a few test crystals an s electron was worth about +3.6 mm/s of shift, and a p electron −0.4."]}, "run_times": {"this_property": ["r²SCAN single point with electric field gradients, 2 runs (11 atoms): 13 s (288 k-points) and 46 s (540 k-points) on 16 vCPUs.", "r²SCAN single point (11 atoms, 288 k-points): 20 s on 16 vCPUs (AMD EPYC).", "Together these used 21 vCPU-minutes."]}}